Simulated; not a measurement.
{"formula": "Cu2HgSiTe3Se", "space_group": "Cm", "property": "point defect", "of": {"defect": "Mg on Cu's site"}, "method": {"name": "HSE06 supercell at one k-point, with the atoms held where r²SCAN+rVV10 left them after a search in PBEsol, and corrected for its size", "program": "VASP 6.6.1, with our DFT code for the band gap and the permittivities, and pydefect 0.10.1 for the correction", "known_error": "Twenty donors' levels were 0.13 eV from measured ones on average, but the eight deeper than 0.1 eV were 0.3 off and the worst 1.2."}, "notes": ["Charges from +1 to −1 were calculated, in a supercell of 48 atoms whose images lie 11.1 Å apart. There, at one mean-value k-point, away from Γ, VASP relaxed eleven defect structures with PBEsol, and then, with r²SCAN+rVV10, the best at each charge that the defect held. A relaxation stops, often at its first step in the second functional, once it is predicted to gain under 4 meV more in the first or 8 meV in the second, and that gain is counted. One that runs out of steps may have up to 50 meV left. The size correction (after Kumagai and Oba) uses a static permittivity of 12.6 to 16.6 by axis, from our DFT code's perturbation theory with r²SCAN. That functional gives this crystal a direct gap of only 0.27 eV, so the permittivity is a rough one, from a coarse k-mesh that avoids the points of high symmetry.", "A shallow level's depth isn't the hybrid's own, since the model takes its mass and permittivity from the study in r²SCAN.", "The remaining notes are on the crystal's structure and ground state.", "r²SCAN+rVV10 puts Cu's and Ag's filled d levels too high, so such a compound's gap is typically 0.6 to 1.1 eV too narrow, and can close.", "With spin–orbit coupling a gap in r²SCAN+rVV10 is usually too narrow, so it needn't be nearer the real one than the gap without."], "caution": "Some of these results are doubtful; see the notes after them.", "structure": {"cell": {"a": 8.51, "b": 8.543, "c": 7.121, "beta": 126.05}, "sites": [["Cu", "4b", 0, 0.2365, 0], ["Hg", "2a", 0.5011, 0, 0.4891], ["Si", "2a", 0.0069, 0, 0.4757], ["Te", "2a", 0.6368, 0, 0.2091], ["Te", "4b", 0.1328, 0.2275, 0.7585], ["Se", "2a", 0.0989, 0, 0.2275]], "relaxed_in": "r²SCAN+rVV10", "starting_structure": "a calculated one from the Open Quantum Materials Database"}, "values": {"host_band_gap_eV": 0.7, "stable_charges": [1, 0], "transition_levels": [{"charges": "+1/0", "above_valence_band_eV": 0.7, "below_conduction_band_eV": 0.0, "kind": "shallow donor"}]}, "ground_state": {"method": "r²SCAN+rVV10", "program": "our DFT code", "energy_above_hull_meV_per_atom": 23, "magnetic_order": "none"}, "notes_on_the_results": {"notes": ["VASP then ran HSE06 on two of the defect's structures and on the perfect cell, with the atoms held. Those are the states that were stable in r²SCAN or might become so, and the hybrid hasn't tested any other charge. The valence-band top is the perfect cell's highest level, moved by r²SCAN's step from its k-point to the true top, and the gap of 0.7 eV is HSE06's by our DFT code. Spin–orbit coupling is left out, and may narrow that gap by up to a few tenths of an eV.", "As the Fermi level rises through the gap, the defect's charge goes from +1 to 0. (+1/0) is shallow: no deeper state of its electron was found, and a hydrogen-like model with a calculated band mass of 0.16 free-electron masses binds it by under 0.01 eV. No negative state was found to be stable in the gap.", "Counting from the valence-band top, the study from r²SCAN+rVV10's energies, in the same gap, has (+1/0) shallow, under 0.01 eV from the conduction-band bottom by a hydrogen-like model.", "At a charge of +1, it has 1 Se at 2.54 Å and 3 Te at 2.73 to 2.76 Å, where Cu had 1 Se at 2.41 Å and 3 Te at 2.56 Å.", "In HSE06 some of the charge is in a band at a charge of 0, so that state is left out.", "At a charge of −1 the extra electrons spread widely from each of the search's usual starting structures that settled in PBEsol, whose conduction band lies too low. So four distorted starting structures were relaxed again at a k-point where that band lies 0.39 eV higher. The lowest structure that kept those electrons localised was relaxed in r²SCAN+rVV10 at the usual k-point, and kept them there too.", "These further numbers aren't settled. A state at a charge of 0 isn't counted, since some of the charge is in a band. If it is counted, then by HSE06's own states, at +1 and 0, (+1/0) lies 0.62 eV inside the conduction band. The energy of so spread an electron depends on the cell. At its one k-point, the perfect crystal's lowest empty level lies 0.88 eV above the conduction-band bottom, and the electron gains up to 0.10 eV by exchange with itself.", "With so narrow a gap in r²SCAN the bands are far from parabolic, so the band mass is rough, and so is a shallow level's depth. Only the nearest neighbours are listed, so longer bonds may be left out."]}, "run_times": {"this_property": ["Our DFT code, r²SCAN single point, 2 runs (8 atoms): 12 s (48 k-points) and 28 s (200 k-points) on 4 vCPUs (AMD EPYC).", "Our DFT code, r²SCAN single point with band energies (8 atoms, 5×5×5 k-mesh, bands at 172 k-points): 15 s on 16 vCPUs (AMD EPYC).", "Our DFT code, r²SCAN single point with band energies, 3 runs (8 atoms): from 11 s (100 k-points, bands at 4 k-points) to 20 s (5×5×5 k-mesh, bands at 5 k-points) on 4 vCPUs, summing to 51 s.", "Our DFT code, HSE06 single point with band energies, 2 runs (8 atoms, 75 k-points): 2.1 min (bands at 2 k-points) and 2.1 min (bands at 5 k-points) on 16 vCPUs (AMD EPYC).", "Our DFT code, HSE06 single point (8 atoms, 75 k-points): 81 s on 16 vCPUs (AMD EPYC).", "Our DFT code, r²SCAN DFPT permittivity and Born charges with their ground state (8 atoms, 45 k-points): 13 min on 4 vCPUs (Intel Xeon 6975P-C).", "Our DFT code, r²SCAN DFPT Γ-point phonons with their ground state (8 atoms, 45 k-points): 39 min on 4 vCPUs (AMD EPYC 9R45).", "pydefect, finite-size charge corrections, 12 runs: 2 to 4 s each on 4 vCPUs, summing to 34 s.", "Its runs, timed or not, include those on the perfect crystal, and the semilocal search for the defect's structures."]}}